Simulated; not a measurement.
{"formula": "MgFeGe4", "space_group": "I4/mcm", "property": "Bader charges", "method": {"name": "r²SCAN, with Bader's analysis of the density", "program": "our DFT code", "known_error": "In our tests on over 100 crystals, our DFT code's and VASP's mean charges of an element differed by 0.01 e in the median, and by about 0.3 e at most, in perchlorates, where our DFT code's match a calculation with all the electrons."}, "notes": ["A Bader charge is not an oxidation state: in a salt it's usually smaller, and in an alloy it also counts how the atoms share the space.", "Our own script averages the atoms' charges, and gives any maximum of the density on a bond between two like atoms of a non-metal or metalloid to those atoms.", "Electrons between the atoms, as in an electride, count as an atom's unless the density has a maximum there.", "The remaining notes are on the crystal's structure and ground state.", "r²SCAN puts the magnetic metals Cr, Fe and Co too low in energy beside many of their compounds, so one that has been made can seem unstable, most of all where that element is among its competing phases.", "r²SCAN can give a metal moments that are too large, or that the real one lacks, and can choose the wrong order."], "structure": {"cell": {"a": 6.053, "c": 10.766}, "sites": [["Mg", "4c", 0, 0, 0], ["Fe", "4a", 0, 0, 0.25], ["Ge", "16l", 0.1511, 0.6511, 0.1496]], "relaxed_in": "r²SCAN", "starting_structure": "a guess, made by putting other elements into a structure that a learned potential had relaxed, and scaling its cell"}, "values": {"mean_charges_e": {"Mg": 1.61, "Fe": -0.25, "Ge": -0.34}, "mean_basin_volumes_Å3": {"Mg": 5.8, "Fe": 13.1, "Ge": 19.9}}, "ground_state": {"method": "r²SCAN", "program": "our DFT code", "energy_above_hull_meV_per_atom": 192, "magnetic_order": "antiferromagnetic"}, "run_times": {"this_property": ["Our DFT code, r²SCAN single point with Bader charges (24 atoms, 216 k-points, spin-polarised): 2.6 min on 16 vCPUs (Intel Xeon)."]}}